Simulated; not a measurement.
{"material": "amorphous Hf₆₀Sr₃₃Ti₇ oxide", "nominal_atomic_percent": {"Hf": 22.47, "O": 62.55, "Sr": 12.36, "Ti": 2.62}, "how_its_cells_were_made": "The learned potential PET-MAD-S 1.6 cooled 6 melts of about 100 atoms (starting temperature 4400 to 4500 K) at 97 to 300 K/ps, with its pressure corrected to DFT's, to 45% of their starting temperature, and then to 300 K in a few ps. VASP, in r²SCAN+rVV10 without spin, then relaxed each glass's atoms and volume at 0 K. Springs kept the hot anions from pairing. So fast a quench leaves more disorder than a real glass has, and the composition may really crystallise or unmix.", "cell": "Number 3 of 6. One cell's values scatter about the glass's.", "atoms_in_the_cell": {"Hf": 22, "O": 62, "Sr": 12, "Ti": 3}, "structure": {"method": "A learned potential's quench, last relaxed in r²SCAN+rVV10 by our DFT code.", "cubic_cell_side_angstrom": 11.211, "positions_angstrom": {"Hf": [[10.74, 5.32, 3.46], [10.78, 8.33, 6.04], [9.33, 0.03, 5.71], [1.42, 6.96, 1.32], [9.21, 5.96, 8.33], [7.59, 6.84, 5.04], [0.93, 4.77, 6.74], [6.6, 9.13, 2.12], [4.69, 6.47, 1.33], [3.27, 5.5, 10.08], [8.04, 8.61, 10.45], [8.04, 8.85, 7.5], [0.12, 4.05, 10.01], [9.05, 2.58, 8.66], [2.88, 7.97, 7.23], [2.13, 7.47, 4.32], [4.14, 2.27, 5.22], [3.29, 2.86, 8.03], [0.3, 7.53, 9.6], [2.4, 3.42, 1.99], [8.11, 0.37, 0.34], [6.94, 0.89, 3.21]], "O": [[3.06, 7.24, 0.08], [3.21, 6.61, 2.82], [1.5, 8.58, 2.71], [0.44, 8.39, 0.14], [9.33, 10.05, 10.94], [4.17, 1.24, 6.99], [8.59, 1.18, 4.26], [4.87, 8.51, 1.42], [6.6, 7.98, 3.77], [10.59, 6.65, 1.91], [5.26, 6.0, 10.65], [6.0, 5.25, 2.15], [10.03, 0.97, 1.01], [7.51, 10.44, 6.31], [9.86, 9.44, 4.65], [1.5, 8.8, 8.6], [10.0, 9.87, 7.17], [7.9, 7.83, 1.09], [7.59, 7.05, 9.02], [4.89, 0.64, 10.13], [5.51, 10.66, 3.21], [4.36, 3.75, 9.45], [5.96, 2.13, 4.49], [2.35, 1.39, 9.14], [7.86, 1.47, 9.86], [8.83, 5.77, 3.92], [1.24, 5.79, 10.6], [6.74, 10.03, 0.18], [0.15, 6.88, 4.66], [3.67, 6.68, 8.49], [10.11, 5.82, 10.05], [9.07, 7.17, 6.51], [4.4, 3.8, 6.53], [10.83, 2.07, 9.31], [1.0, 3.06, 0.39], [1.49, 8.9, 5.82], [1.91, 2.85, 6.39], [3.56, 1.9, 1.17], [7.03, 9.63, 8.97], [8.06, 10.58, 2.32], [1.24, 5.08, 2.37], [6.73, 5.24, 5.63], [10.44, 4.21, 7.95], [9.71, 3.57, 11.19], [9.69, 8.21, 9.09], [0.04, 3.97, 5.06], [7.07, 1.78, 1.49], [2.62, 0.93, 4.64], [3.26, 3.46, 3.8], [6.59, 7.86, 6.56], [1.88, 4.32, 8.61], [2.59, 10.69, 0.05], [9.71, 3.69, 2.64], [8.7, 1.64, 6.99], [0.84, 2.25, 2.88], [3.49, 4.67, 0.82], [2.27, 6.0, 5.92], [0.15, 6.61, 7.58], [0.01, 0.92, 5.52], [3.81, 7.88, 5.3], [7.97, 4.32, 8.42], [3.97, 9.53, 7.56]], "Sr": [[4.57, 5.42, 4.57], [8.32, 3.44, 5.08], [10.17, 9.09, 2.17], [5.59, 3.35, 0.36], [0.25, 11.04, 10.25], [8.42, 5.46, 1.25], [4.4, 9.16, 10.18], [3.1, 10.61, 2.44], [6.29, 0.58, 8.15], [5.87, 5.56, 8.03], [5.37, 9.59, 5.47], [2.02, 11.14, 7.0]], "Ti": [[1.06, 2.12, 4.75], [10.57, 2.64, 1.39], [3.31, 1.03, 10.72]]}}, "density": {"method": "The volume that VASP's r²SCAN+rVV10 gave after the learned potential's quench.", "known_error": "It was 4% from the measured density (root mean square) in 45 oxide glasses and dense films.", "g_per_cm3": 7.21}, "thermal_conductivity": {"method": "Calculated by the harmonic theory of Allen and Feldman, in r²SCAN+rVV10 without spin, by our plane-wave PAW DFT code. That relaxed the cell's atoms again at its volume, to 0.003 eV/Å, and found its force constants by perturbation theory, at 500 eV and Γ. They were interpolated to 4×4×4 wavevectors, with the long-ranged forces of the Born charges. A mode's diffusivity sums its couplings to the others by the heat flux, and we gave that sum's delta function a Gaussian's standard deviation of 0.99 meV, which is four spacings of the lower half of the modes. The modes have Bose–Einstein statistics, and the structure is frozen at every temperature. Anharmonicity, the long free paths of sound waves, any electrons' heat and a film's interfaces are left out.", "known_error": "It usually reads low, and it failed its check on films. For about 55 bulk oxide glasses at room temperature, it gave a median 0.8 of the measured value, and 0.65 to 1.1 for eight in ten. About a quarter of those were measured as diffusivities, which we multiplied by our own heat capacities. For 19 oxide and nitride films the median was 0.8 too, but that range was 0.5 to 1.6, and it predicted the changes between one laboratory's films no better than assuming none. In–Zn and In–Ga–Zn oxides read 0.45 to 0.75, and no oxide of Hf or Zr could be checked. Other temperatures are nearly unchecked, and the cold values can be much lower still, as Si₃N₄'s was at 100 K.", "at_300_k_w_per_m_k": 0.688, "along_x_y_and_z_at_300_k_w_per_m_k": [0.631, 0.644, 0.788], "by_temperature_w_per_m_k": {"100 K": 0.37, "150 K": 0.491, "200 K": 0.579, "250 K": 0.643, "300 K": 0.688, "400 K": 0.743, "500 K": 0.774, "600 K": 0.792}}, "dielectric_response": {"method": "Perturbation theory in r²SCAN+rVV10 by our DFT code, on a shifted 2×2×2 mesh, with the ions' part from the harmonic modes at Γ. One soft mode can dominate that part in a cell.", "known_error": "These weren't themselves checked against measurements. In 356 oxide cells both constants were a median 2% above those of a method in VASP, whose static constant erred by about 25% against measured oxides. That one was 1.6 to 1.8 times too high for five of nine films with much La or Zr, and only 0.4 to 0.6 of the four highest measured constants, those of Nb₂O₅, SrTa₂O₆, LaLuO₃ and a bismuth borate.", "electronic_dielectric_constant": 3.84, "static_dielectric_constant": 16.9, "mean_born_charges_e": {"Hf": 4.65, "O": -2.35, "Sr": 2.62, "Ti": 4.1}}, "notes_on_the_results": {"remarks": ["1 of the 6 melts showed Bragg peaks at first, and ended amorphous only when cooled again, faster."]}, "run_times": ["r²SCAN+rVV10 relaxation, perturbation theory with a field and Allen–Feldman sums in our DFT code (99 atoms): 853 s on 16 vCPUs (AMD EPYC)."]}